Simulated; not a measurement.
{"material": "amorphous SiO₂/largely crystalline HfO₂ with an oxide layer of Hg", "family": "dipole layers between amorphous silica and largely crystalline hafnia", "design": {"dopant": "Hg", "codopant": null, "share": 50}, "added_cations_1e14_per_cm2": {"Hg": 7.26}, "method": "Learned potentials made this structure. NEP89 quenched the two films, and PET-MAD relaxed them, and then, with every mass set to 25 u, melted the middle of the stack at 5000 K, held it at 3200 K for 4.5 ps, cooled it to 1400 K in 9 ps and then to 100 K, and relaxed it. r²SCAN at 500 eV (PAW, Γ point, dipole correction) then relaxed it for up to 12 steps, towards 0.12 eV/Å. Atoms tagged 0 stayed where the potentials put them, and those tagged 2 moved as one body. The undoped stacks' and crystalline oxides' values were calculated beforehand in the DFT code, with the same PAW files. A threshold shift is the vacuum step of a blank, which is the same stack with a layer of HfO₂, less this stack's.", "check_against_measurements": "This method missed its check: for six elements, differences between mean shifts were 0.32 V off, where 0.25 was allowed and predicting no change gives 0.44. That supports a large change's direction, and not its size. The other quantities are unchecked. No measured shift was compared for Hg.", "limits": "There is no silicon channel, gate metal or fixed charge, and the layer was put at the interface by hand. The potentials have no explicit long-range electrostatics. PET-MAD's energies favour large dipoles more than r²SCAN's do, so it probably exaggerates differences between layers. The slab's free faces can set its gap. The melt's height is fixed by an assumed volume for each oxide, which the added thickness mostly repeats.", "note": "This is one small glass. Its step scatters from glass to glass by 0.6 to 1.2 V, depending on the layer, so only the mean of many is a prediction. A state's shares are as the DFT code divides it among the atoms, and another division would give other shares.", "zero_of_the_shifts": "The blank only adds HfO₂ to HfO₂, which should shift nothing, yet its vacuum step lies 0.26 ± 0.05 V from that of the stack with no layer, for an unknown cause. So the zero of these shifts is unsure by about that much, and those from the blank were mostly more negative than the measured ones.", "r2SCAN": {"vacuum_step_hafnia_less_silica_eV": -0.427, "slab_gap_eV": 0.207, "highest_filled_state_shares": {"Si": 0.01, "O": 0.44, "Hf": 0.01, "Hg": 0.54}, "lowest_empty_state_shares": {"Si": 0.0, "O": 0.6, "Hf": 0.02, "Hg": 0.38}, "threshold_shift_V": -0.424, "largest_force_left_eV_per_angstrom": 0.615, "dopants": {"Hg": {"effective_coordination_number": 2.24, "oxygen_bond_angstrom": 2.18, "share_of_its_oxygens_on_Si": 0.38, "share_of_its_oxygens_on_Hf": 0.62}}, "Si_O_Si_bridges": 45, "oxygens_on_one_Si": 6, "O_O_bonds": 1}, "structure_from_the_learned_potentials": {"cell_angstrom": [10.5, 10.5, 29.0], "elements": "Si O Si O O O O O O Si O O O O Si Si O Si O Si O O O O Si O Si Si O O Si O O Si Si Si O O O Si O Si O O O Si Si Si Si O O O O O O O O O O O Si Si O O Si O O Si O O O O O O O Hf Hf O O Hf O O O Hf O O Hf O Hf O O Hf O Hf O O Hf Hf O O Hf O O Hf O O O O Hf Hf Hf O O O O O Hf O Hf O O O O O O O O Hf Hf O O O Hf Hf Hf O O O O O O Hf Hf O O Hg Hg Hg O O Hg O O O Hg Hg O Hg Hg O", "tags": "0001010000110101000111100111100111110110010100100001100100011101111000111121211111212121212121111122121121212222111221222221121112212212122212221111111111111111", "positions_angstrom": [[9.522, 5.212, 6.483], [1.116, 10.161, 7.694], [8.882, 2.516, 6.477], [2.424, 9.647, 11.983], [2.77, 6.05, 5.651], [8.267, 3.036, 12.482], [8.828, 3.955, 5.7], [6.67, 3.954, 9.049], [2.35, 8.626, 5.769], [1.227, 9.735, 6.104], [8.37, 7.385, 12.589], [9.781, 5.226, 12.558], [7.623, 1.512, 6.21], [2.25, 3.182, 17.673], [9.323, 7.994, 6.423], [3.38, 4.403, 9.22], [2.025, 3.406, 5.388], [4.542, 7.228, 8.934], [2.175, 1.933, 7.439], [3.117, 0.346, 11.104], [8.253, 0.969, 10.822], [0.772, 1.779, 9.622], [2.575, 1.807, 11.574], [5.944, 7.46, 8.115], [6.15, 8.318, 6.735], [6.614, 9.513, 10.205], [9.733, 6.755, 12.027], [10.104, 8.028, 9.513], [2.847, 0.274, 9.503], [8.635, 5.38, 7.851], [1.447, 2.0, 5.982], [5.326, 0.51, 15.318], [6.143, 2.36, 11.032], [6.826, 0.958, 14.878], [9.438, 3.862, 11.762], [1.467, 2.706, 10.791], [1.71, 0.561, 5.261], [4.25, 3.075, 9.458], [5.737, 8.536, 12.628], [3.375, 7.465, 6.219], [9.518, 6.581, 5.641], [7.376, 1.801, 11.922], [7.717, 8.217, 6.315], [4.249, 5.733, 9.556], [3.365, 7.484, 7.845], [2.111, 4.739, 6.365], [0.961, 8.984, 11.766], [8.258, 4.146, 8.826], [6.875, 0.624, 7.376], [3.033, 4.495, 7.66], [9.944, 7.774, 7.929], [7.909, 10.276, 15.35], [0.315, 3.035, 11.846], [5.924, 9.937, 6.828], [8.842, 2.826, 8.074], [9.124, 9.139, 10.097], [4.935, 7.755, 5.764], [0.576, 4.932, 6.863], [10.242, 9.147, 5.735], [0.983, 8.635, 10.154], [7.996, 10.206, 9.843], [5.789, 2.676, 9.493], [5.98, 1.523, 8.368], [9.773, 6.702, 10.387], [5.395, 9.147, 11.201], [8.993, 4.182, 10.25], [1.245, 2.081, 17.693], [1.67, 0.915, 8.592], [10.326, 1.927, 6.105], [8.086, 10.448, 8.221], [2.078, 4.092, 10.164], [4.48, 8.175, 10.236], [4.919, 8.746, 19.948], [1.574, 0.912, 20.081], [1.443, 4.62, 23.734], [1.724, 10.225, 18.18], [8.448, 6.066, 22.204], [7.283, 2.358, 15.491], [6.587, 9.018, 17.952], [10.006, 7.866, 19.5], [6.978, 3.781, 18.362], [4.911, 0.985, 20.126], [6.691, 2.23, 21.728], [10.291, 2.073, 19.346], [1.436, 2.177, 23.672], [3.407, 0.865, 18.106], [3.192, 3.473, 23.311], [8.824, 4.912, 15.747], [6.693, 3.48, 23.315], [3.164, 5.841, 18.195], [4.946, 9.871, 23.731], [3.047, 2.298, 19.546], [10.19, 7.472, 21.713], [3.21, 7.465, 19.558], [10.28, 10.494, 18.7], [3.382, 8.787, 17.901], [8.295, 10.284, 18.112], [4.968, 10.094, 18.492], [6.696, 10.2, 21.918], [8.449, 9.878, 23.729], [6.493, 2.277, 19.626], [3.196, 4.944, 21.919], [3.183, 7.674, 14.741], [6.743, 7.654, 19.568], [10.192, 10.199, 21.907], [9.071, 1.666, 17.494], [3.191, 2.223, 21.723], [1.314, 9.775, 16.24], [4.946, 0.814, 22.209], [10.196, 8.726, 23.297], [1.444, 0.811, 22.196], [10.184, 2.226, 21.717], [9.898, 3.916, 18.379], [6.543, 6.441, 17.981], [8.338, 9.074, 19.842], [8.444, 2.184, 23.68], [4.946, 6.062, 22.207], [8.517, 6.508, 20.029], [3.197, 8.725, 23.301], [6.706, 7.478, 21.722], [3.199, 7.471, 21.718], [3.198, 10.196, 21.91], [4.94, 4.623, 23.739], [1.46, 8.658, 19.515], [6.915, 0.963, 13.209], [1.445, 7.43, 23.666], [4.99, 6.249, 20.064], [1.217, 4.887, 18.62], [8.277, 3.374, 16.914], [8.455, 7.434, 23.679], [6.695, 4.95, 21.925], [1.482, 6.209, 20.148], [8.444, 0.818, 22.202], [1.445, 6.057, 22.2], [5.182, 5.038, 18.239], [4.939, 2.18, 23.684], [8.375, 1.39, 20.014], [4.951, 7.43, 23.677], [8.445, 4.628, 23.736], [10.194, 4.944, 21.915], [6.511, 0.987, 18.13], [6.701, 8.728, 23.307], [10.191, 3.474, 23.307], [1.447, 9.871, 23.722], [0.307, 6.604, 17.922], [8.022, 8.844, 13.914], [4.367, 9.32, 14.852], [5.779, 6.121, 12.866], [10.441, 10.045, 12.51], [5.029, 4.512, 16.348], [8.636, 6.736, 16.644], [1.39, 3.453, 20.022], [9.208, 8.506, 17.504], [0.602, 7.545, 12.496], [4.246, 5.962, 15.268], [0.651, 5.189, 14.998], [4.661, 0.101, 11.382], [1.624, 7.436, 16.354], [0.535, 10.068, 14.45], [4.724, 3.466, 19.494]]}, "structure_after_r2SCAN": {"cell_angstrom": [10.5, 10.5, 29.0], "elements": "Si O Si O O O O O O Si O O O O Si Si O Si O Si O O O O Si O Si Si O O Si O O Si Si Si O O O Si O Si O O O Si Si Si Si O O O O O O O O O O O Si Si O O Si O O Si O O O O O O O Hf Hf O O Hf O O O Hf O O Hf O Hf O O Hf O Hf O O Hf Hf O O Hf O O Hf O O O O Hf Hf Hf O O O O O Hf O Hf O O O O O O O O Hf Hf O O O Hf Hf Hf O O O O O O Hf Hf O O Hg Hg Hg O O Hg O O O Hg Hg O Hg Hg O", "tags": "0001010000110101000111100111100111110110010100100001100100011101111000111121211111212121212121111122121121212222111221222221121112212212122212221111111111111111", "positions_angstrom": [[9.522, 5.212, 6.483], [1.116, 10.161, 7.694], [8.882, 2.516, 6.477], [2.36, 9.675, 11.956], [2.77, 6.05, 5.651], [8.28, 3.018, 12.44], [8.828, 3.955, 5.7], [6.67, 3.954, 9.049], [2.35, 8.626, 5.769], [1.227, 9.735, 6.104], [8.409, 7.302, 12.549], [9.914, 5.195, 12.524], [7.623, 1.512, 6.21], [2.234, 3.222, 16.568], [9.323, 7.994, 6.423], [3.373, 4.409, 9.22], [2.025, 3.406, 5.388], [4.542, 7.228, 8.934], [2.175, 1.933, 7.439], [3.108, 0.353, 11.104], [8.279, 0.969, 10.758], [0.776, 1.777, 9.622], [2.593, 1.823, 11.571], [5.944, 7.46, 8.115], [6.15, 8.318, 6.735], [6.543, 9.595, 10.17], [9.802, 6.718, 11.996], [10.07, 8.005, 9.503], [2.864, 0.29, 9.499], [8.635, 5.38, 7.851], [1.447, 2.0, 5.982], [5.516, 0.346, 15.283], [6.138, 2.334, 11.001], [6.918, 0.995, 14.746], [9.462, 3.85, 11.743], [1.477, 2.705, 10.783], [1.71, 0.561, 5.261], [4.24, 3.082, 9.45], [5.806, 8.492, 12.586], [3.375, 7.465, 6.219], [9.518, 6.581, 5.641], [7.393, 1.79, 11.855], [7.717, 8.217, 6.315], [4.249, 5.734, 9.55], [3.365, 7.484, 7.845], [2.111, 4.739, 6.365], [0.904, 9.029, 11.693], [8.258, 4.146, 8.826], [6.875, 0.624, 7.376], [3.033, 4.495, 7.66], [9.944, 7.774, 7.929], [8.134, 10.422, 15.135], [0.317, 2.983, 11.848], [5.924, 9.937, 6.828], [8.842, 2.826, 8.074], [8.986, 9.002, 10.104], [4.935, 7.755, 5.764], [0.576, 4.932, 6.863], [10.242, 9.147, 5.735], [0.924, 8.693, 10.093], [7.977, 10.183, 9.827], [5.777, 2.682, 9.474], [5.98, 1.523, 8.368], [9.858, 6.654, 10.363], [5.386, 9.138, 11.192], [9.007, 4.188, 10.242], [1.53, 2.109, 16.916], [1.67, 0.915, 8.592], [10.326, 1.927, 6.105], [8.086, 10.448, 8.221], [2.068, 4.103, 10.165], [4.464, 8.179, 10.23], [5.287, 8.781, 19.282], [1.925, 0.96, 19.446], [1.829, 4.639, 23.127], [2.108, 10.228, 17.652], [8.834, 6.084, 21.596], [7.33, 2.462, 15.185], [6.969, 9.032, 17.34], [10.36, 7.881, 18.967], [7.363, 3.864, 17.874], [5.309, 1.001, 19.513], [7.077, 2.248, 21.121], [10.65, 2.092, 18.728], [1.823, 2.195, 23.064], [3.741, 0.952, 17.53], [3.578, 3.491, 22.703], [9.149, 4.924, 15.148], [7.079, 3.498, 22.707], [3.506, 5.867, 17.575], [5.332, 9.889, 23.123], [3.526, 2.27, 19.055], [10.576, 7.491, 21.106], [3.605, 7.506, 18.948], [10.652, 10.552, 18.037], [3.748, 8.818, 17.274], [8.69, 10.302, 17.384], [5.354, 10.143, 17.796], [7.082, 10.218, 21.31], [8.835, 9.896, 23.121], [6.894, 2.292, 19.054], [3.582, 4.962, 21.311], [3.19, 7.617, 14.23], [7.114, 7.693, 18.948], [10.579, 10.217, 21.3], [9.442, 1.725, 16.82], [3.577, 2.241, 21.115], [1.77, 9.849, 15.705], [5.332, 0.832, 21.601], [10.582, 8.745, 22.689], [1.83, 0.829, 21.588], [10.571, 2.245, 21.109], [10.267, 3.944, 17.802], [6.93, 6.467, 17.343], [8.741, 9.081, 19.155], [8.83, 2.203, 23.073], [5.332, 6.08, 21.6], [8.903, 6.526, 19.398], [3.584, 8.743, 22.693], [7.092, 7.496, 21.114], [3.586, 7.489, 21.111], [3.584, 10.214, 21.303], [5.326, 4.641, 23.131], [1.834, 8.668, 18.931], [6.91, 0.898, 13.094], [1.832, 7.448, 23.059], [5.362, 6.27, 19.429], [1.596, 4.976, 17.998], [8.603, 3.441, 16.414], [8.842, 7.452, 23.072], [7.081, 4.968, 21.318], [1.818, 6.237, 19.522], [8.83, 0.836, 21.595], [1.831, 6.075, 21.592], [5.564, 5.074, 17.66], [5.325, 2.198, 23.077], [8.779, 1.461, 19.403], [5.337, 7.449, 23.07], [8.831, 4.646, 23.128], [10.581, 4.962, 21.307], [6.916, 1.027, 17.541], [7.087, 8.746, 22.699], [10.578, 3.492, 22.699], [1.833, 9.889, 23.114], [0.592, 6.65, 17.288], [8.161, 8.889, 13.775], [4.39, 9.304, 14.526], [6.245, 5.907, 12.567], [10.331, 10.103, 12.314], [5.32, 4.56, 15.759], [8.942, 6.824, 15.947], [1.909, 3.457, 19.22], [9.613, 8.598, 16.699], [0.604, 7.601, 12.471], [4.354, 5.964, 14.748], [1.012, 4.426, 14.942], [4.627, 0.065, 11.458], [1.743, 7.43, 15.74], [0.624, 10.282, 14.184], [5.102, 3.485, 18.856]]}, "run_times": ["melt and quench of 2 cells with the learned potential PET-MAD, 64 runs (160 atoms): 2,447 to 7,797 s each on 4 vCPUs (AMD EPYC, Intel Xeon).", "r²SCAN relaxation, 121 runs (160 atoms): 114 to 1,939 s each on 16 vCPUs (AMD EPYC, Intel Xeon).", "HSE06 single point, 3 runs (160 atoms): 553 to 1,151 s each on 16 vCPUs (AMD EPYC, Intel Xeon)."]}